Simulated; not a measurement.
{"material": "Im-3m Na(100) on Fd-3m SrPd₂(100)", "family": "joints between two conductors", "design": {"substrate": "SrPd2", "film": "Na", "fit": 1}, "method": "One abrupt interface between two stoichiometric slabs in vacuum, at 0 K, with the film strained to the substrate. Indices are on the axes of each space group's standard setting. Each crystal was relaxed beforehand in r²SCAN+rVV10 in VASP. The learned potential PET-MAD ranked its faces and endings, and with D3 chose the arrangement, and but for magnetic metals and some other magnets set the film's thinning and inner displacements and each slab's far face, which DFT holds as they are. r²SCAN+rVV10 in our DFT code (PAW, 480 eV, dipole correction) relaxed up to 6 Å on each side of the interface, and the same atoms of each slab alone, for up to three pairs of endings. The values are those of the pair with the highest work of separation less the cost of its two cuts, which is the potential's less what the bare slabs gain in DFT.", "check_against_measurements": {"summary": "The works were compared with published values for 30 pairs. The 6 pairs of solid elements, whose values rest on estimated surface energies, were 0.27 J/m² off (root mean square), but the 24 of a metal on a carbide, nitride or boride, mostly measured as liquid drops and then raised by 28% (the median by which the solid metals' calculated surface energies exceed their liquids' measured surface tensions), were 1.3 J/m² too high on average, and their differences hardly beat predicting none (1.15 against 1.26 J/m²). The work functions of 41 faces, nearly all of elements, were 0.31 eV off, and 0.11 eV too low on average. Works between other compounds, and the distance, are unchecked. About a fifth of the library was added after this comparison: most of its magnets, ordered alloys and semimetals, every crystal of over 24 atoms, and those with Pr, Nd or a noble gas.", "properties": {"work of separation": {"bar": "missed, with an error in a change of 1.18 J/m², against a bar of 0.45 and 1.44 for predicting no change", "least_change_taken_as_resolved": "1.45 J/m²"}, "contact potential": {"bar": "missed, with an error in a change of 0.41 eV, against a bar of 0.30 and 0.82 for predicting no change", "least_change_taken_as_resolved": "0.45 eV"}}}, "warnings": ["Nothing tests how far the two crystals would react in time, or whether this interface could be grown. Other faces, endings or oxygen contents can give very different values."], "caution": "Some of these results are doubtful; see the notes after them.", "substrate": {"formula": "SrPd2", "space_group": "Fd-3m", "lattice_lengths_A": [7.834, 7.834, 7.834], "face": "(100)", "cells_in_the_ending": 1, "outer_planes_before_relaxing": "Pd₂, Sr at 1.0 Å, Pd₂ at 2.0 Å, Sr at 2.9 Å", "on_the_relaxed_bare_face": "each element's outermost atom lies at a depth of 0.0 Å for Pd and 0.3 Å for Sr", "bare_work_function_eV": 3.87}, "film": {"formula": "Na", "space_group": "Im-3m", "lattice_lengths_A": [4.183, 4.183, 4.183], "face": "(100)", "cells_in_the_ending": 1, "outer_planes_before_relaxing": "Na, Na at 2.1 Å", "note": "The lattice lengths are the unstrained crystal's, and the bare levels the strained film's.", "bare_work_function_eV": 2.67}, "fit": "9 cells of Na(100) on 5 of SrPd₂(100), with [010] along [01-3], in 153.4 Å² and 144 atoms; the film is strained by −1.3% and −1.3% in the plane and +2.4% along its normal", "values": {"work_of_separation_J_per_m2": 1.27, "shortest_distance_across_A": 2.76, "contact_potential_eV": -1.2}, "standard_errors": {}, "definitions": {"work_of_separation_J_per_m2": "The energy to part the interface into two relaxed slabs, with the film still strained.", "shortest_distance_across_A": "The shortest distance between an atom of the substrate and one of the film.", "contact_potential_eV": "The film's work function less the substrate's, on the bare faces that join."}, "search": ["the learned potential PET-MAD, with D3's dispersion, relaxed 30 placings of 3 pairs of endings, and has a work of separation of 1.35 J/m² for this one", "SrPd₂ ends, before relaxing and in one cell of its face, in Pd₂, Sr at 1.0 Å, Pd₂ at 2.0 Å, Sr at 2.9 Å"], "other_endings": ["in the same DFT with SrPd₂ ending in Pd, Sr at 1.0 Å, Pd₂ at 2.0 Å, Sr at 2.9 Å (the cut goes through a plane of Pd₂, and leaves it partly filled, with Pd), which ranks 0.26 J/m² behind: contact potential −0.47 eV and work of separation 1.12 J/m², with a bare work function of 3.14 eV for SrPd₂ and Na–Pd nearest across (its joined cell's furthest atom, of Na, moved 2.23 Å; less sure, for a rearranged joined cell and a slab that may have changed form)", "in the same DFT with SrPd₂ ending in Sr, Pd₂ at 1.0 Å, Sr at 2.0 Å, Pd₂ at 2.9 Å, which ranks 0.51 J/m² behind: contact potential +0.18 eV and work of separation 0.76 J/m², with a bare work function of 2.49 eV for SrPd₂ and Na–Pd nearest across (its joined cell's furthest atom, of Na, moved 2.08 Å; less sure, for a rearranged joined cell)"], "bonding": "shortest distance across 2.76 Å (Na–Pd, the film's atom first); contacts within 1.17 times their covalent radii and 0.7 Å of both atoms' shortest: Na–Pd 35.2 per nm² at 2.76–3.46 Å, Na–Sr 9.1 per nm² at 3.21–3.65 Å", "structure": {"cell_A": [[5.539, 11.078, 0.0], [-11.078, 5.539, 0.0], [0.0, 0.0, 35.84]], "symbols": "Sr Pd Pd Sr Pd Pd Sr Pd Pd Sr Pd Pd Sr Pd Pd Sr Pd Pd Sr Pd Pd Sr Pd Pd Sr Pd Pd Sr Pd Pd Sr Pd Pd Sr Pd Pd Sr Pd Pd Sr Pd Pd Sr Pd Pd Sr Pd Pd Sr Pd Pd Sr Pd Pd Sr Pd Pd Sr Pd Pd Sr Pd Pd Sr Pd Pd Sr Pd Pd Sr Pd Pd Sr Pd Pd Sr Pd Pd Sr Pd Pd Sr Pd Pd Sr Pd Pd Sr Pd Pd Na Na Na Na Na Na Na Na Na Na Na Na Na Na Na Na Na Na Na Na Na Na Na Na Na Na Na Na Na Na Na Na Na Na Na Na Na Na Na Na Na Na Na Na Na Na Na Na Na Na Na Na Na Na", "substrate_atoms": 90, "positions_from_the_learned_potential_A": [[-0.0, 5.54, 6.57], [-4.11, 8.31, 7.67], [-1.43, 8.31, 7.67], [-2.77, 5.54, 8.71], [-5.54, 9.71, 9.55], [-5.54, 6.92, 9.56], [-2.77, 8.31, 10.6], [-1.38, 5.54, 11.54], [-4.16, 5.54, 11.54], [-0.01, 8.35, 12.53], [-2.79, 6.94, 13.51], [-2.78, 9.7, 13.51], [-5.54, 5.54, 14.56], [-4.19, 8.32, 15.49], [-1.4, 8.33, 15.45], [-2.75, 5.57, 16.45], [-5.63, 9.72, 17.45], [-5.58, 6.91, 17.48], [-0.0, 11.08, 6.57], [-4.11, 13.85, 7.67], [-1.43, 13.85, 7.67], [-2.77, 11.08, 8.71], [-5.54, 15.25, 9.55], [-5.54, 12.46, 9.56], [-2.77, 13.85, 10.6], [-1.38, 11.08, 11.54], [-4.16, 11.08, 11.54], [-5.55, 2.79, 12.55], [-2.75, 12.46, 13.52], [-8.28, 4.15, 13.51], [-5.52, 11.06, 14.5], [-4.13, 13.83, 15.45], [-1.34, 13.85, 15.49], [-2.77, 11.08, 16.48], [-5.56, 15.31, 17.26], [-5.57, 12.47, 17.38], [-5.54, 5.54, 6.57], [-9.65, 8.31, 7.67], [-6.97, 8.31, 7.67], [-8.31, 5.54, 8.71], [0.0, 4.17, 9.55], [0.0, 1.38, 9.56], [-8.31, 8.31, 10.6], [-6.92, 5.54, 11.54], [-9.69, 5.54, 11.54], [-5.53, 8.29, 12.55], [-8.26, 6.9, 13.48], [-8.28, 9.68, 13.46], [-11.04, 5.52, 14.41], [-9.69, 8.29, 15.33], [-6.92, 8.28, 15.47], [-8.33, 5.51, 16.47], [0.02, 4.17, 17.19], [-0.01, 1.38, 17.2], [-5.54, 11.08, 6.57], [1.42, 8.31, 7.67], [4.11, 8.31, 7.67], [2.77, 5.54, 8.71], [0.0, 9.71, 9.55], [0.0, 6.92, 9.56], [2.77, 8.31, 10.6], [-6.92, 11.08, 11.54], [1.38, 5.54, 11.54], [-5.53, 13.82, 12.53], [2.78, 6.92, 13.47], [2.77, 9.7, 13.47], [-0.04, 5.57, 14.41], [1.37, 8.32, 15.38], [-6.9, 13.84, 15.37], [2.73, 5.48, 16.32], [0.04, 9.7, 17.38], [0.02, 6.86, 17.28], [-0.0, 0.0, 6.57], [-4.11, 2.77, 7.67], [-1.43, 2.77, 7.67], [2.77, 11.08, 8.71], [-5.54, 4.17, 9.55], [0.0, 12.46, 9.56], [-2.77, 2.77, 10.6], [4.16, 11.08, 11.54], [1.38, 11.08, 11.54], [-0.0, 2.77, 12.51], [2.74, 12.47, 13.47], [-2.8, 4.18, 13.48], [-0.02, 11.1, 14.51], [-4.14, 2.8, 15.47], [-1.38, 2.79, 15.33], [2.81, 11.13, 16.32], [-5.48, 4.18, 17.48], [0.1, 12.45, 17.45], [-2.69, 6.48, 29.27], [-5.47, 5.56, 27.11], [-2.69, 6.49, 24.98], [-5.47, 5.57, 22.95], [-3.78, 5.73, 19.85], [-7.35, 5.34, 19.93], [-0.85, 10.18, 29.27], [-3.62, 9.25, 27.11], [-0.84, 10.18, 24.98], [-3.29, 9.05, 22.53], [-1.09, 10.96, 19.9], [-2.92, 8.39, 18.18], [-4.54, 2.79, 29.27], [-1.77, 12.94, 27.11], [-4.53, 2.8, 24.98], [-2.07, 13.1, 22.59], [-5.16, 2.81, 20.12], [-2.57, 13.77, 18.21], [1.0, 4.64, 29.27], [-1.77, 3.71, 27.11], [1.0, 4.65, 24.98], [-1.95, 3.53, 22.5], [0.12, 4.83, 19.89], [-2.5, 2.82, 18.18], [2.85, 8.33, 29.27], [0.07, 7.4, 27.11], [2.85, 8.34, 24.98], [-0.07, 7.17, 23.03], [2.81, 8.33, 21.65], [-0.12, 7.98, 19.79], [-0.85, 0.95, 29.27], [1.92, 11.1, 27.11], [-0.84, 0.95, 24.98], [1.73, 11.33, 22.9], [-0.14, 0.78, 19.93], [2.0, 10.98, 19.55], [-6.39, 8.33, 29.27], [-9.16, 7.4, 27.11], [-6.38, 8.34, 24.98], [-9.03, 7.69, 22.48], [-5.87, 8.28, 20.1], [-8.58, 8.25, 18.2], [-4.54, 12.02, 29.27], [-7.31, 11.1, 27.11], [-4.53, 12.03, 24.98], [-7.02, 10.93, 22.91], [-4.43, 11.23, 19.9], [-7.53, 11.15, 19.57], [-8.23, 4.64, 29.27], [-5.47, 14.79, 27.11], [-8.23, 4.65, 24.98], [-5.27, 15.03, 22.99], [-5.43, 14.2, 19.77], [2.77, 8.29, 17.97]], "relaxed_positions_A": [[-0.0, 5.54, 6.57], [-4.11, 8.31, 7.67], [-1.43, 8.31, 7.67], [-2.77, 5.54, 8.71], [-5.54, 9.71, 9.55], [-5.54, 6.92, 9.56], [-2.77, 8.31, 10.6], [-1.38, 5.54, 11.54], [-4.16, 5.54, 11.54], [-0.01, 8.34, 12.52], [-2.79, 6.94, 13.51], [-2.78, 9.7, 13.51], [-5.54, 5.54, 14.52], [-4.17, 8.32, 15.49], [-1.41, 8.34, 15.46], [-2.75, 5.57, 16.45], [-5.62, 9.71, 17.44], [-5.57, 6.91, 17.46], [-0.0, 11.08, 6.57], [-4.11, 13.85, 7.67], [-1.43, 13.85, 7.67], [-2.77, 11.08, 8.71], [-5.54, 15.25, 9.55], [-5.54, 12.46, 9.56], [-2.77, 13.85, 10.6], [-1.38, 11.08, 11.54], [-4.16, 11.08, 11.54], [-5.54, 2.78, 12.54], [-2.76, 12.46, 13.51], [-8.29, 4.15, 13.51], [-5.52, 11.06, 14.49], [-4.13, 13.82, 15.46], [-1.36, 13.85, 15.5], [-2.77, 11.08, 16.46], [-5.56, 15.29, 17.27], [-5.57, 12.46, 17.38], [-5.54, 5.54, 6.57], [-9.65, 8.31, 7.67], [-6.97, 8.31, 7.67], [-8.31, 5.54, 8.71], [0.0, 4.17, 9.55], [0.0, 1.38, 9.56], [-8.31, 8.31, 10.6], [-6.92, 5.54, 11.54], [-9.69, 5.54, 11.54], [-5.54, 8.3, 12.54], [-8.28, 6.91, 13.49], [-8.28, 9.68, 13.47], [-11.05, 5.52, 14.4], [-9.68, 8.29, 15.36], [-6.94, 8.28, 15.48], [-8.32, 5.51, 16.46], [0.02, 4.17, 17.2], [-0.02, 1.38, 17.21], [-5.54, 11.08, 6.57], [1.42, 8.31, 7.67], [4.11, 8.31, 7.67], [2.77, 5.54, 8.71], [0.0, 9.71, 9.55], [0.0, 6.92, 9.56], [2.77, 8.31, 10.6], [-6.92, 11.08, 11.54], [1.38, 5.54, 11.54], [-5.53, 13.82, 12.52], [2.77, 6.92, 13.47], [2.77, 9.7, 13.47], [-0.02, 5.56, 14.4], [1.38, 8.32, 15.4], [-6.92, 13.83, 15.39], [2.74, 5.49, 16.34], [0.04, 9.7, 17.38], [0.02, 6.88, 17.28], [-0.0, 0.0, 6.57], [-4.11, 2.77, 7.67], [-1.43, 2.77, 7.67], [2.77, 11.08, 8.71], [-5.54, 4.17, 9.55], [0.0, 12.46, 9.56], [-2.77, 2.77, 10.6], [4.16, 11.08, 11.54], [1.38, 11.08, 11.54], [0.0, 2.77, 12.5], [2.75, 12.48, 13.47], [-2.8, 4.18, 13.49], [-0.01, 11.1, 14.49], [-4.14, 2.8, 15.48], [-1.39, 2.79, 15.36], [2.8, 11.12, 16.33], [-5.49, 4.17, 17.47], [0.09, 12.46, 17.44], [-2.7, 6.49, 29.38], [-5.47, 5.56, 27.22], [-2.69, 6.49, 25.1], [-5.47, 5.57, 22.98], [-3.75, 5.73, 19.91], [-7.35, 5.35, 19.98], [-0.85, 10.18, 29.38], [-3.62, 9.25, 27.22], [-0.84, 10.19, 25.1], [-3.31, 9.05, 22.56], [-1.1, 10.99, 19.89], [-2.91, 8.38, 18.19], [-4.54, 2.79, 29.38], [-1.77, 12.94, 27.22], [-4.54, 2.8, 25.1], [-2.07, 13.1, 22.6], [-5.17, 2.82, 20.1], [-2.6, 13.78, 18.2], [1.0, 4.64, 29.38], [-1.77, 3.71, 27.22], [1.0, 4.65, 25.1], [-1.96, 3.52, 22.53], [0.13, 4.79, 19.92], [-2.49, 2.82, 18.2], [2.84, 8.33, 29.38], [0.07, 7.41, 27.22], [2.85, 8.34, 25.1], [-0.09, 7.15, 23.04], [2.81, 8.33, 21.68], [-0.13, 8.0, 19.81], [-0.85, 0.95, 29.38], [1.92, 11.1, 27.22], [-0.84, 0.95, 25.1], [1.71, 11.33, 22.93], [-0.14, 0.8, 19.96], [1.98, 11.0, 19.6], [-6.39, 8.33, 29.38], [-9.16, 7.41, 27.22], [-6.38, 8.34, 25.1], [-9.02, 7.68, 22.51], [-5.87, 8.27, 20.09], [-8.59, 8.26, 18.21], [-4.54, 12.02, 29.38], [-7.31, 11.1, 27.22], [-4.54, 12.03, 25.1], [-7.04, 10.92, 22.94], [-4.41, 11.2, 19.9], [-7.52, 11.15, 19.62], [-8.24, 4.64, 29.38], [-5.47, 14.79, 27.22], [-8.23, 4.65, 25.1], [-5.27, 15.05, 23.01], [-5.4, 14.18, 19.79], [2.77, 8.31, 18.01]], "largest_force_eV_per_A": 0.023}, "notes_on_the_results": {"warnings": ["The joined cell has rearranged, moving an atom of Na in Na by 3.3 Å, and another search could end elsewhere."]}, "run_times": ["structure search with the learned potential PET-MAD and D3 (144 atoms): 301 s on 16 vCPUs (AMD EPYC).", "r²SCAN+rVV10 relaxation of a slab in our DFT code (144 atoms): 2,050 s on 16 vCPUs (AMD EPYC).", "r²SCAN+rVV10 single point of a slab in our DFT code, 2 runs (144 atoms): 835 to 920 s each on 60 vCPUs (AMD EPYC).", "r²SCAN+rVV10 relaxation of a slab in our DFT code, 5 runs (54 to 144 atoms): 28 to 359 s each on 16 vCPUs (AMD EPYC).", "r²SCAN+rVV10 single point of a slab in our DFT code, 4 runs (54 to 90 atoms): 69 to 214 s each on 16 vCPUs (AMD EPYC).", "r²SCAN+rVV10 relaxation of a slab in our DFT code (144 atoms): 1,784 s on 16 vCPUs (AMD EPYC).", "r²SCAN+rVV10 single point of a slab in our DFT code (144 atoms): 226 s on 60 vCPUs (AMD EPYC)."]}